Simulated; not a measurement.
{"formula": "VCo2Zn", "space_group": "Fm-3m", "property": "Bader charges", "method": {"name": "r²SCAN, with Bader's analysis of the density", "program": "our DFT code", "known_error": "In our tests on over 100 crystals, our DFT code's and VASP's mean charges of an element differed by 0.01 e in the median, and by about 0.3 e at most, in perchlorates, where our DFT code's match a calculation with all the electrons."}, "notes": ["A Bader charge is not an oxidation state: in a salt it's usually smaller, and in an alloy it also counts how the atoms share the space.", "Our own script averages the atoms' charges, and gives any maximum of the density on a bond between two like atoms of a non-metal or metalloid to those atoms.", "Electrons between the atoms, as in an electride, count as an atom's unless the density has a maximum there.", "The remaining notes are on the crystal's structure and ground state.", "r²SCAN can give a metal moments that are too large, or that the real one lacks, and can choose the wrong order."], "caution": "The crystal's structure or ground state is in some doubt; see the notes after the results.", "structure": {"cell": {"a": 5.713}, "sites": [["V", "4a", 0, 0, 0], ["Co", "8c", 0.25, 0.25, 0.25], ["Zn", "4b", 0.5, 0.5, 0.5]], "relaxed_in": "r²SCAN", "starting_structure": "a calculated one from the Materials Project"}, "values": {"mean_charges_e": {"V": 1.02, "Co": -0.5, "Zn": -0.02}, "mean_basin_volumes_Å3": {"V": 9.7, "Co": 12.7, "Zn": 11.4}}, "ground_state": {"method": "r²SCAN", "program": "our DFT code", "energy_above_hull_meV_per_atom": 0, "magnetic_order": "antiferromagnetic"}, "notes_on_the_results": {"notes": ["The remaining notes are on the crystal's structure and ground state.", "In its magnetic order, a distortion strains the crystal by up to 2.8%, which is averaged out in the structure that is given."]}, "run_times": {"this_property": ["Our DFT code, r²SCAN single point with Bader charges (8 atoms, 864 k-points, spin-polarised): 76 s on 4 vCPUs (AMD EPYC)."]}}